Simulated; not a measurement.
{"formula": "MnSO4", "space_group": "Pnma", "property": "Bader charges", "method": {"name": "r²SCAN+U (U = 1.7 eV on Mn), with Bader's analysis of the density", "program": "our DFT code", "known_error": "In our tests on over 100 crystals, our DFT code's and VASP's mean charges of an element differed by 0.01 e in the median, and by about 0.3 e at most, in perchlorates, where our DFT code's match a calculation with all the electrons."}, "notes": ["A Bader charge is not an oxidation state: in a salt it's usually smaller, and in an alloy it also counts how the atoms share the space.", "Our own script averages the atoms' charges, and gives any maximum of the density on a bond between two like atoms of a non-metal or metalloid to those atoms.", "The remaining notes are on the crystal's structure and ground state.", "In our tests on oxides of divalent Mn or Ni, the gap in r²SCAN with a U was mostly too narrow, by up to 1.8 eV.", "r²SCAN+U can choose the wrong magnetic order, or give one to a crystal that really has none."], "caution": "The crystal's structure or ground state is in some doubt; see the notes after the results.", "structure": {"cell": {"a": 8.852, "b": 6.98, "c": 4.832}, "sites": [["Mn", "4a", 0, 0, 0], ["S", "4c", 0.1796, 0.25, 0.4838], ["O", "4c", 0.1264, 0.25, 0.7759], ["O", "4c", 0.349, 0.25, 0.4734], ["O", "8d", 0.1272, 0.0747, 0.3469]], "relaxed_in": "r²SCAN+U (U = 1.7 eV on Mn)", "starting_structure": "a calculated one from the Open Quantum Materials Database"}, "values": {"mean_charges_e": {"Mn": 1.64, "S": 4.1, "O": -1.44}, "mean_basin_volumes_Å3": {"Mn": 10.5, "S": 3.5, "O": 15.0}}, "ground_state": {"method": "r²SCAN+U", "program": "our DFT code", "energy_above_hull_meV_per_atom": 0, "magnetic_order": "antiferromagnetic"}, "notes_on_the_results": {"notes": ["The remaining notes are on the crystal's structure and ground state.", "In rougher runs, whose k-points may differ, another magnetic order has nearly the lowest one's energy, and a gap in r²SCAN+U that is about 0.4 eV narrower."]}, "run_times": {"this_property": ["Our DFT code, r²SCAN+U single point with Bader charges (24 atoms, 144 k-points, spin-polarised): 43 s on 16 vCPUs (AMD EPYC)."]}}